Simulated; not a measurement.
{"formula": "C3H3LiMnO6", "space_group": "P2_13", "property": "dielectric response", "method": {"name": "r²SCAN+U+rVV10 (U = 1.7 eV on Mn) finite displacements for the vibrations and the Born charges, by forces and Berry phases, and HSE06 perturbation theory for the electronic permittivity, at 0 K, in its magnetic order and averaged over that order's domains", "program": "dft", "known_error": "In our tests of this method on magnetic insulators in which HSE06 gave a value, most of them with a U, the electronic permittivity was typically 5% from the measured one (12 crystals, whose mean errors reached 10%), and the static one typically 7% (15, many measured at room temperature, whose mean errors reached 21%), but no tested crystal was molecular or hydrogen-bonded."}, "notes": ["Perturbation theory here doesn't take r²SCAN with spin, so the electronic permittivity is HSE06's, on the same structure.", "Harmonic stretches of bonds to H lie several per cent above the real ones.", "Any group that turns in the real crystal, and would add to the static permittivity, is held here in one orientation.", "The indices and the reflectance, at normal incidence, hold well below the gap and above the vibrations, and the polarisability is by Clausius and Mossotti's relation.", "Tensors have x along a and y in the plane of a and b, and a Born tensor is that of the atom at its site's listed position, with a row for each direction of the field. An element's sites are numbered in the structure's order.", "The listed frequencies are harmonic, at Γ and transverse, with each degenerate set given once. Stability away from Γ wasn't calculated.", "The static permittivity is for a cell that keeps its shape, so it leaves out any part from a piezoelectric strain.", "The remaining notes are on the crystal's structure and ground state.", "In our tests on oxides of divalent Mn or Ni, the gap in r²SCAN with a U was mostly too narrow, by up to 1.8 eV.", "r²SCAN+U+rVV10 can choose the wrong magnetic order, or give one to a crystal that really has none."], "caution": "Some of these results are doubtful; see the notes after them.", "structure": {"cell": {"a": 8.658}, "sites": [["Li", "4a", 0.0814, 0.0814, 0.0814], ["Mn", "4a", 0.6125, 0.6125, 0.6125], ["H", "12b", 0.0288, 0.4526, 0.7621], ["C", "12b", 0.0165, 0.2386, 0.4047], ["O", "12b", 0.0512, 0.1223, 0.3258], ["O", "12b", 0.0513, 0.8565, 0.1453]], "relaxed_in": "r²SCAN+U+rVV10 (U = 1.7 eV on Mn)", "starting_structure": "a calculated one from the Materials Cloud three-dimensional crystals database, as copied in the data set Massive Atomic Diversity"}, "values": {"static_permittivity": 4.72, "electronic_permittivity": 2.28, "ionic_permittivity": 2.44, "refractive_index": 1.51, "principal_refractive_indices": [1.51, 1.51, 1.51], "birefringence": 0.0, "reflectance_below_the_gap": 0.041, "electronic_polarisability_Å3_per_formula_unit": 11.6, "static_permittivity_tensor": [[4.72, 0, 0], [0, 4.72, 0], [0, 0, 4.72]], "electronic_permittivity_tensor": [[2.28, 0, 0], [0, 2.28, 0], [0, 0, 2.28]], "born_charges_e": [{"site": "Li", "mean": 1.21, "tensor": [[1.21, 0.04, -0.07], [-0.07, 1.21, 0.04], [0.04, -0.07, 1.21]]}, {"site": "Mn", "mean": 2.41, "tensor": [[2.41, 0.15, -0.17], [-0.17, 2.41, 0.15], [0.15, -0.17, 2.41]]}, {"site": "H", "mean": -0.06, "tensor": [[-0.33, 0.11, 0], [0.1, 0.09, 0.02], [0.03, 0.02, 0.05]]}, {"site": "C", "mean": 1.58, "tensor": [[0.71, -0.96, 0.11], [-1.03, 2.7, 0.45], [0.28, -0.03, 1.31]]}, {"site": "O1", "mean": -1.35, "tensor": [[-0.77, 0.54, 0.22], [0.42, -2.22, -0.74], [0, -0.07, -1.05]]}, {"site": "O2", "mean": -1.38, "tensor": [[-0.95, -0.55, -0.35], [-0.77, -1.94, -0.58], [-0.26, -0.19, -1.23]]}], "infrared_active_frequencies_cm-1": [78, 85, 97, 103, 127, 133, 142, 145, 169, 190, 197, 206, 217, 229, 231, 265, 277, 286, 300, 313, 342, 361, 379, 794, 795, 798, 1056, 1056, 1057, 1381, 1386, 1388, 1390, 1394, 1404, 1607, 1653, 1671, 2913, 2913, 2918], "permittivity_that_each_adds": [0.01, 0.02, 0.09, 0.0, 0.0, 0.12, 0.01, 0.02, 0.05, 0.09, 0.15, 0.3, 0.0, 0.12, 0.15, 0.12, 0.0, 0.04, 0.01, 0.0, 0.68, 0.15, 0.07, 0.02, 0.0, 0.01, 0.0, 0.0, 0.0, 0.0, 0.02, 0.0, 0.02, 0.0, 0.0, 0.1, 0.05, 0.01, 0.0, 0.0, 0.0], "other_optical_frequencies_cm-1": [33, 65, 95, 106, 131, 137, 178, 184, 193, 217, 232, 261, 305, 321, 334, 372, 795, 797, 1056, 1058, 1380, 1389, 1392, 1411, 1601, 1621, 2911, 2924], "highest_polar_longitudinal_frequency_cm-1": 2920}, "ground_state": {"method": "r²SCAN+U+rVV10", "program": "dft", "energy_above_hull_meV_per_atom": 141, "magnetic_order": "antiferromagnetic", "kind_of_order_is_decided_in_this_method": false}, "notes_on_the_results": {"notes": ["Of the 2.44 that the ions add to the mean permittivity, 0.68 comes from the vibration at 342 cm⁻¹ (kinetic energy 85% Li and 12% O) and 0.30 from that at 206 cm⁻¹ (57% O, 21% Mn and 18% C). The lowest vibration that adds 0.1 or more is at 133 cm⁻¹ (60% O, 24% C and 10% H), and adds 0.12. The polar vibrations' mean frequency, weighted by what each adds and taken over inverse squares, is 223 cm⁻¹. That leaves out those under 97 cm⁻¹, which together add only 0.03.", "The lowest optical vibration's kinetic energy is 35% Mn, 34% O and 19% C, and the highest one's 92% H.", "The lowest vibration at Γ, at 33 cm⁻¹, is too near zero to tell whether the crystal would distort.", "For comparison, the crystal was relaxed again and calculated wholly in PBEsol, with a U of 3.9 eV on Mn, without dispersion forces. Its volume there is 5.1% larger. Its gap on the k-mesh is then 3.78 eV. That gives a mean electronic permittivity of 2.37 and a static one of 4.97, with the lowest vibration at 40 cm⁻¹. That relaxation, and any run in PBEsol with phonons or Berry phases, count in this record's times, but not in its values.", "The remaining notes are on the crystal's structure and ground state.", "The magnetic order is undecided, since the lowest states are too close to rank with confidence.", "The gap depends on the order: in r²SCAN+U+rVV10 and on the same k-points, another state, with a net moment of 5.0 μB per formula unit, has a gap that is 0.09 eV narrower."]}, "run_times": {"this_property": ["r²SCAN+U+rVV10 finite-difference Γ-point phonons with their ground state (56 atoms, 3×3×3 k-mesh, spin-polarised): 95 min on 16 vCPUs (Intel Xeon).", "r²SCAN+U+rVV10 single point with Berry-phase polarisation, 85 runs (56 atoms, 3×3×3 k-mesh, spin-polarised): 21 to 79 s each on 16 vCPUs, summing to 65 min.", "HSE06 single point (56 atoms, 4 k-points, spin-polarised): 42 s on 16 vCPUs (Intel Xeon).", "HSE06 DFPT permittivity and Born charges with their ground state (56 atoms, 4 k-points, further k-points of its own for the field's response, spin-polarised): 10 min on 32 vCPUs (Intel Xeon).", "PBEsol+U single point, 2 runs (56 atoms, spin-polarised): 34 s (3×3×3 k-mesh) and 54 s (54 k-points) on 16 vCPUs (Intel Xeon).", "PBEsol+U relaxation (56 atoms, 3×3×3 k-mesh, spin-polarised, 9 steps): 92 s on 16 vCPUs (Intel Xeon).", "PBEsol+U single point with band energies, 3 runs (56 atoms, 54 k-points, spin-polarised): from 60 s (bands at 20 k-points) to 2.0 min (bands at 56 k-points) on 16 vCPUs (Intel Xeon), summing to 4.5 min.", "PBEsol+U DFPT Γ-point phonons, permittivity and Born charges with their ground state (56 atoms, 3×3×3 k-mesh, further k-points of its own for the field's response, spin-polarised): 28 min on 16 vCPUs (Intel Xeon).", "Together these used 58 vCPU-hours."]}}